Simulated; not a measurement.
{"step": "AlH(CH3)2* → AlH(CH3)* + CH3*", "covered_by": "I*, 8 in the cell, or 5.7 a nm²", "face": "Al₃Ta(110)", "about": "Part of a network of reactions for the thermal atomic layer deposition of Al3Ta on itself. The slab was cut from the crystal at rev-vdW-DF2's lattice (a = 3.846, c = 8.550 Å), and is 8.1 Å thick, with its lowest 57% of atoms held and Al outermost. In rev-vdW-DF2 it had the lowest surface energy of 23 endings of 9 low-index faces that aren't polar, each in its smallest cell, at chemical potentials midway between those of the film's equilibria with its two neighbouring solids. In rev-vdW-DF2's tests of this slab with Cl, CO and an adatom, a finer k-mesh than the energies' moved an energy of adsorption by up to 0.01 eV (0.7%), a wider cell (where the site was the same) by 0.01 eV (0.6%), and more held layers by 0.04 eV (2.3%), where the percentages are of those energies' mean size.", "method": "Plane-wave PAW DFT in our DFT code. rev-vdW-DF2 made the structures and vibrations, from starts that learned potentials proposed, and r²SCAN+rVV10, optB88-vdW and RPBE are single points on those structures. optB88-vdW is close kin to rev-vdW-DF2, so their agreement shows little. RPBE has no dispersion, so it binds large fragments too weakly, to the slab and to each other. A star marks what is adsorbed. Energies are electronic, with no zero-point energy unless they say so. PET-MAD ran with D3 dispersion. The slab is Al66Ta18, with its lowest 48 atoms held, in a cell of 1.40 nm² by 27.5 Å, with a dipole correction. Its k-mesh is 2×2 shifted for structures and 3×3 for energies, which are extrapolated from a Gaussian smearing of 0.2 eV. Each energy had a search for lower electronic states. rev-vdW-DF2's also tested for a magnet, and the other methods have spin only where it found one. In a bond or a structure the slab's atoms are marked (s) and the layer's (l), and z is from the slab's highest atom under the layer alone. Atoms count as bonded within 1.22 times the sum of their covalent radii plus 0.1 Å, and hollows of different stacking aren't told apart. Wavenumbers are with the slab held still, so by the reduced mass the stretch of a bond to one of its atoms is too low, by up to about half where that atom is much the lighter. The layer is held still too, so the stretch of a heavy atom's bond to one of its light atoms can be several times too low. The layer's copies are spectators, and whatever the equation names is added to them. Every structure has that same count, which stay whole on the slab but are arranged anew, and its energy is taken against the layer alone, as its own search arranged it, which needn't be the lowest way. What is added can squeeze the spectators into the rest of a small cell, which can cost more than on a wide face at this coverage. Only a metal atom that is added, bare or in a complex, may bond to spectators, and not if one of its ligands is their like. Any other bond to one counts as another species, and so as another step. Whether such a layer would form, or last at a process's temperature, isn't tested here. Each reactant and product is at its lowest found, in a cell of its own with the whole layer. But AlH(CH3)2* was sought by landing the free molecule, so a lower form may lie behind a barrier. A path may pass through such a form, and the values still count from the given one.", "the_layer_alone_in_rev-vdW-DF2": {"copies_by_their_bonds": {"I to 2 Al": 4, "I to 2 Al and 1 Ta": 2, "I to 1 Al": 2}}, "search": "The learned potential PET-MAD began 18 scans and 40 guesses with the bonds half made, tried tops in 96 further arrangements of the spectators, and refined the lowest. DFT tried 3 of its lowest paths, and a lower one may exist. Moves between sites, of the spectators too, are taken to be faster than the step.", "known_errors": ["Against 15 barriers of small molecules on Ru, Rh, Ir and NiAl, derived from measurements (three are those of functionals that match molecular beams, one of them RPBE), the mean absolute error was 0.41 eV (46% of the mean size) in rev-vdW-DF2, 0.50 (55%) in r²SCAN+rVV10, 0.35 (39%) in optB88-vdW and 0.16 (18%) in RPBE. On average rev-vdW-DF2 put the 7 from the gas 0.56 eV (77%) too low, the 5 splittings on the surface 0.29 eV (31%) too low and the 3 recombinations 0.28 eV (22%) too high. In rev-vdW-DF2, 29 differences between them of over 0.2 eV (0.87 on average) were 58% off, and 86% had the right sign. So rev-vdW-DF2 missed our pass mark (0.2 eV and 25%, with differences under 50% off and 85% right in sign). RPBE met it. Trends between faces are barely tested. No measured case had a halogen, a precursor or a large ligand, or was on Mo or a silicide.", "In all 26 whole reactions that were checked against tabulated enthalpies (of metal halides, carbonyls and RuO₄), all four methods put the way from the gaseous precursor to the film too far uphill, by a mean 1.6 to 1.9 eV a molecule (47% to 57% of the mean size). Their spread doesn't show this error, and how it's shared among the steps is unknown.", "That check is of clean faces. Among spectators only two values were checked, water's binding among O on Ru and CO's barrier to burning among O on Rh (with 0.44 of a layer, against the measured 0.5), and the mean absolute error was 0.18 eV (20% of the mean size) in rev-vdW-DF2, 0.33 (37%) in r²SCAN+rVV10, 0.18 (21%) in optB88-vdW and 0.27 (30%) in RPBE. These are too few for a pass.", "A lower arrangement may exist. A fragment that is no step's reactant has seldom had such a start.", "Of 161 random states and tops on covered faces, a search twice as long from another seed found one lower by over 0.1 eV for 29 (18%), by 1.12 eV at most, and only a higher one for 25. It found one for 1 of the 2 that had none.", "In 14 random cases with no spin in the narrower cells, VASP's r²SCAN+rVV10 gave the saddles' heights over their two ends within 0.008 eV of this program's on average (1.0% of their mean size), and 0.04 eV at worst."], "outcome": "On the lowest proposed path DFT couldn't converge this step's saddle, so the barrier is only an estimate, which may be too high or too low. The top is no stationary point: DFT relaxed it with its reacting coordinates held where PET-MAD's path was highest, and with springs on any other bond within the adsorbate that was about to part. ", "top_above_the_reactants_eV": {"clean": {"r²SCAN+rVV10": 0.54, "optB88-vdW": 0.53, "RPBE": 0.49}}, "top_above_the_free_molecule_eV": {"clean": {"r²SCAN+rVV10": -1.41, "optB88-vdW": -1.12, "RPBE": -0.52}}, "top_above_the_products_eV": {"clean": {"r²SCAN+rVV10": 0.13, "optB88-vdW": 0.26, "RPBE": 0.34}}, "reaction_energy_eV": {"covered": {"rev-vdW-DF2": 0.24, "r²SCAN+rVV10": 0.27, "optB88-vdW": 0.4, "RPBE": 0.53, "range": "0.29 eV, 81% of their mean size (0.16 eV without RPBE)", "signs": "agree"}, "clean": {"rev-vdW-DF2": 0.29, "r²SCAN+rVV10": 0.41, "optB88-vdW": 0.27, "RPBE": 0.15}}, "in_rev-vdW-DF2": {"apart": {"AlH(CH3)2*": "H to 1 Al; Al to a spectator's I", "AlH(CH3)*": "Al to 2 Al and 1 Ta; H to 1 Al and 1 Ta; Al to a spectator's I (×2)", "CH3*": "C to 1 Al"}, "at_the_top": {"bonds_to_the_slab_Å": {"Al1–Al(s)": [2.76, 3.14, 3.15], "Al1–Ta(s)": [2.83], "C6–Al(s)": [2.04], "H10–Ta(s)": [1.84]}, "own_bonds_Å": {"Al1–C2": 1.98, "Al1–H10": 1.89}, "bader_charge_e": -0.47, "bader_charges_e": {"Al1": 1.74, "C2": -0.7, "C6": -0.78}, "work_function_eV": {"the_layer_alone": 5.06, "with_it": 4.92}, "wavenumbers_cm-1": "66i 138 151 172 199 224 252 259 341 424 452 575 613 640 660 689 704 1162 1174 1380 1386 1404 1410 1593 2915 2929 3002 3010 3059 3062", "to_the_nearest_spectators_Å": ["Al1–I(l) 2.72", "H9–I(l) 2.92", "H4–I(l) 3.00"], "structure_Å": "Al1 0.00 0.00 1.49; C2 1.25 -0.56 2.92; H3 2.30 -0.47 2.58; H4 1.08 -1.59 3.26; H5 1.11 0.11 3.77; C6 1.30 2.31 2.01; H7 1.62 3.36 1.95; H8 0.48 2.28 2.74; H9 2.15 1.75 2.41; H10 -1.34 -0.52 0.25; Ta(s) -0.39 -0.25 -1.30; Al(s) 0.96 -2.40 -0.29; Al(s) -1.80 2.01 -0.13; Al(s) 1.04 2.08 0.00; I(l) -2.13 1.31 2.56; I(l) 5.02 2.26 2.18; I(l) 1.96 -3.95 1.62"}}, "notes": ["AlH(CH3)2* is bound differently on the clean face (Al to 2 Al and 1 Ta; C to 1 Al; H to 1 Al), so the two faces' values are of unlike states.", "Past the top further bonds part, to give Al(CH3)* + CH3* + H*, so the path doesn't end at the equation's products.", "Where a top lies below the reactants or the products, the barrier is only the rise to the higher of those."], "doubts": ["The barrier to getting through the layer from the gas has no estimate here, and may be what limits this step.", "Some of these results are doubtful; see the notes after them."], "notes_on_the_results": {"doubts": ["In rev-vdW-DF2 1 of 6 starts of AlH(CH3)2* didn't stay as they were. The lowest of those moved an atom of the surface by 2.7 Å, 0.15 eV above the given state.", "In rev-vdW-DF2 1 of 6 starts of AlH(CH3)* didn't stay as they were. The lowest of those became Al(CH3)* + H*, 0.11 eV below the given state, which may be short-lived."]}, "run_times": ["a search for a fragment's layers with the learned potential PET-MAD (102 atoms): 1,970 s on 16 vCPUs (AMD EPYC).", "anneals by molecular dynamics, and relaxations with a learned potential, and not DFT (92 atoms): 148 s on one shared H100.", "relaxations with a learned potential, and not DFT (92 atoms): 1 s on one shared H100.", "rev-vdW-DF2 relaxation of a slab in our DFT code, 5 runs (92 atoms): 87 to 158 s each on 16 vCPUs (AMD EPYC).", "rev-vdW-DF2 single point on a slab in our DFT code, with a search for lower electronic states, 4 runs (92 to 102 atoms): 44 to 348 s each on 16 vCPUs (AMD EPYC, Intel Xeon).", "a search for a fragment's poses with the learned potential PET-MAD (94 atoms): 1,021 s on 16 vCPUs (Intel Xeon).", "a search for a step's saddles with the learned potential PET-MAD, 2 runs (94 to 102 atoms): 1,071 to 1,890 s each on 16 vCPUs (AMD EPYC).", "a search for a fragment's poses among spectators with the learned potential PET-MAD (102 atoms): 910 s on 16 vCPUs (AMD EPYC).", "rev-vdW-DF2 search for a saddle and its ends in our DFT code, with the learned potential PET-MAD choosing the steps (102 atoms): 2,271 s on 16 vCPUs (Intel Xeon).", "r²SCAN+rVV10 single point on a slab in our DFT code, with a search for lower electronic states, 2 runs (92 to 102 atoms): 334 to 401 s each on 16 vCPUs (Intel Xeon).", "optB88-vdW single point on a slab in our DFT code, with a search for lower electronic states, 2 runs (92 to 102 atoms): 97 to 165 s each on 16 vCPUs (Intel Xeon).", "RPBE single point on a slab in our DFT code, with a search for lower electronic states, 2 runs (92 to 102 atoms): 43 to 123 s each on 16 vCPUs (AMD EPYC, Intel Xeon).", "rev-vdW-DF2 force constants of an adsorbate by finite differences in our DFT code, 2 runs (102 atoms): 1,326 to 2,072 s each on 16 vCPUs (Intel Xeon)."]}